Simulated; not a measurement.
{"formula": "NiTa2F12", "space_group": "P-1", "property": "one free layer's structure and bands, and the energy to peel it off the crystal", "method": {"name": "r²SCAN+U+rVV10 (U = 2.4 eV on Ni), with HSE06 for the gap that is marked so", "program": "dft", "known_error": "Layers with moments or a Hubbard U are all but untested against measurement, and in our tests of r²SCAN+rVV10 on others its exfoliation energies lay within the wide scatter of measurements for three crystals and 35% under the one measurement for a fourth, the gaps of 11 monolayers were on average a fifth narrower than tunnelling spectra give on a substrate (which itself narrows them), and the ionisation energies of three dichalcogenides were within 0.15 eV of the usual values on a substrate, so that with the narrow gaps their affinities came out 0.4 to 0.6 eV too large, while wide-gap BN's ionisation energy was 1.5 eV too small. Those tests were all without HSE06."}, "notes": ["Here k is in the reciprocal vectors of the layer's cell.", "The layer's gap and levels depend on the Hubbard U, and on the program: in our tests on three such layers, two programs' gaps differed by 0.03 to 0.5 eV.", "The layer's other figures leave out spin–orbit coupling.", "The free layer keeps the order of spins that it has within the crystal, and no other was tried.", "The shortest contact between the crystal's layers is F–F.", "The layer was relaxed with about 14 Å of vacuum between its images, keeping its symmetry, and wasn't tested for distortions or unstable vibrations. Its cell is converged to about 0.3% by its stress, with any steps made between relaxations in fixed cells.", "The space group and the ground state are the bulk crystal's, as are the sizes of the errors in the later notes, though their warnings about the method hold for the layer too.", "The remaining notes are on the crystal's structure and ground state.", "In our tests on five chlorides and bromides, the gap in r²SCAN with a U was up to 1.5 eV too narrow. We have tested no fluoride, whose gap may be several eV too narrow.", "r²SCAN+U+rVV10 can choose the wrong magnetic order, or give one to a crystal that really has none."], "caution": "Some of these results are doubtful; see the notes after them.", "structure": {"free_layer": {"layer_group_in_its_standard_setting": "p-1", "cell": {"a": 4.926, "b": 5.349, "gamma": 117.13}, "columns": ["element", "x", "y", "height_Å", "moment_within_its_sphere_μB"], "atoms": [["Ni", 0.0, 0.0, 0.0, 1.76], ["Ta", 0.6699, 0.3693, -2.226, 0.0], ["Ta", 0.3301, 0.6307, 2.226, 0.0], ["F", 0.9175, 0.4859, -3.709, 0.0], ["F", 0.3622, 0.0651, -3.072, 0.0], ["F", 0.4851, 0.6005, -2.448, 0.0], ["F", 0.8814, 0.1562, -1.591, 0.03], ["F", 0.9651, 0.6713, -1.07, 0.03], ["F", 0.4334, 0.2221, -0.542, 0.03], ["F", 0.5666, 0.7779, 0.542, 0.03], ["F", 0.0349, 0.3287, 1.07, 0.03], ["F", 0.1186, 0.8438, 1.591, 0.03], ["F", 0.5149, 0.3996, 2.448, 0.0], ["F", 0.6378, 0.9349, 3.072, 0.0], ["F", 0.0825, 0.5141, 3.709, 0.0]], "relaxed_in": "r²SCAN+U+rVV10 (U = 2.4 eV on Ni)"}, "bulk_crystal": {"cell": {"a": 4.934, "b": 5.343, "c": 8.642, "alpha": 74.51, "beta": 89.92, "gamma": 63.15}, "sites": [["Ni", "1a", 0, 0, 0], ["Ta", "2i", 0.2627, 0.5138, 0.7317], ["F", "2i", 0.0315, 0.2635, 0.4484], ["F", "2i", 0.0046, 0.7393, 0.8709], ["F", "2i", 0.0675, 0.2614, 0.8069], ["F", "2i", 0.4501, 0.7471, 0.0643], ["F", "2i", 0.4514, 0.7494, 0.7107], ["F", "2i", 0.4609, 0.7393, 0.3701]], "relaxed_in": "r²SCAN+U+rVV10 (U = 2.4 eV on Ni)", "starting_structure": "a guess, made by putting other elements into another crystal's structure, and relaxing or resizing it with learned potentials"}}, "values": {"exfoliation_energy_meV_per_Å2": 17.8, "exfoliation_energy_meV_per_atom": 28, "layer_band_gap_eV": 5.33, "layer_gap_is_direct": null, "layer_least_direct_gap_within_one_spin_eV": 5.36, "layer_least_direct_gap_at": "k = (0, 0.5)", "layer_band_gap_hse06_eV": 6.39, "layer_band_gap_with_spin_orbit_eV": 5.3, "layer_ionisation_energy_eV": 9.71, "layer_electron_affinity_eV": 4.38, "layer_magnetic_order": "ferromagnetic", "layer_net_moment_μB_per_formula_unit": 2.0, "layer_thickness_between_outermost_nuclei_Å": 7.42, "layer_strain_when_freed_percent": {"least": -0.4, "greatest": 0.2}, "layer_spacing_in_the_crystal_Å": 8.25, "shortest_contact_between_layers_Å": 2.79}, "ground_state": {"method": "r²SCAN+U+rVV10", "program": "dft", "energy_above_hull_meV_per_atom": 0, "magnetic_order": "ferromagnetic", "kind_of_order_is_decided_in_this_method": false}, "notes_on_the_results": {"notes": ["The layer's gap comes out indirect, with its valence top at k = (0.5, 0) and its conduction bottom at Γ, but by under 0.1 eV, too little for the method to settle.", "In HSE06, by the DFT code, at the same positions and without spin–orbit coupling, the layer's gap is 6.39 eV. The crystal's gap in HSE06 is 6.35 eV.", "In the DFT code's r²SCAN+U+rVV10, the layer's gap is 5.30 eV with spin–orbit coupling and 5.33 eV without. The run with the coupling was started with the spins along the layer's normal.", "The remaining notes are on the crystal's structure and ground state.", "The magnetic order is undecided, since the lowest states are too close to rank with confidence."]}, "run_times": {"this_property": ["r²SCAN+U+rVV10 single point, 8 runs (15 atoms, spin-polarised): from 9 s (25 k-points, cell with vacuum) to 17 s (100 k-points) on 16 vCPUs (AMD EPYC), summing to 1.7 min.", "r²SCAN+U+rVV10 relaxation in a fixed cell, 5 runs (15 atoms, 25 k-points, spin-polarised, cell with vacuum): from 14 s (5 steps) to 19 s (7 steps) on 16 vCPUs (AMD EPYC), summing to 85 s.", "r²SCAN+U+rVV10 single point with band energies, 5 runs (15 atoms, spin-polarised, cell with vacuum): from 16 s (16 k-points, bands at 16 k-points) to 40 s (25 k-points, bands at 84 k-points) on 16 vCPUs (AMD EPYC), summing to 2.1 min.", "HSE06 single point with band energies (15 atoms, 16 k-points, bands at 4 k-points, spin-polarised, cell with vacuum): 30 s on 32 vCPUs (AMD EPYC).", "HSE06 single point with band energies (15 atoms, 32 k-points, bands at 2 k-points, spin-polarised): 35 s on 16 vCPUs (AMD EPYC).", "r²SCAN+U+rVV10+SOC single point with band energies (15 atoms, 16 k-points, bands at 16 k-points, cell with vacuum): 26 s on 16 vCPUs (AMD EPYC).", "Together these used 1.9 vCPU-hours."]}}